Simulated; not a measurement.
{"formula": "Rb3InBr4", "space_group": "I4/mmm", "property": "electric field gradients and quadrupole couplings", "method": {"name": "r²SCAN+rVV10", "program": "dft", "known_error": "In our tests on 74 crystals, 83 quadrupole couplings of various elements lay typically 10% from the measured ones, and within 25% four times in five, though small ones can be far off."}, "notes": ["The gradients are for atoms at rest. Vzz is the tensor's principal value of largest size. A coupling is the size of eQVzz/h, for the isotope's tabulated quadrupole moment Q (Stone, IAEA, INDC(NDS)-0833, 2021). A site's number counts its element's sites in the structure's order.", "Spin–orbit coupling is left out, which can move the gradients at and beside In. In our tests it moved some heavy elements' by next to nothing, and Bi's in Bi₂Se₃ by over half.", "The remaining notes are on the crystal's structure and ground state.", "The gap of a halide in r²SCAN+rVV10 is typically 25 to 35% too narrow, by our tests."], "values": {"sites": {"Rb1": {"Vzz_1e21_V_per_m2": 1.02, "asymmetry": 0.0, "isotope": "87Rb", "quadrupole_coupling_size_MHz": 3.29, "highest_NQR_line_MHz": 1.65}, "Rb2": {"Vzz_1e21_V_per_m2": 0.009, "asymmetry": 0.0, "isotope": "87Rb", "quadrupole_coupling_size_MHz": 0.028, "highest_NQR_line_MHz": 0.014}, "In": {"Vzz_1e21_V_per_m2": -0.81, "asymmetry": 0.0, "isotope": "115In", "quadrupole_coupling_size_MHz": 15.1, "highest_NQR_line_MHz": 2.52}, "Br1": {"Vzz_1e21_V_per_m2": 7.23, "asymmetry": 0.06, "Vzz_axis": "at right angles to c (towards a neighbouring In)", "isotope": "79Br", "quadrupole_coupling_size_MHz": 54.0, "highest_NQR_line_MHz": 27.0}, "Br2": {"Vzz_1e21_V_per_m2": 4.05, "asymmetry": 0.0, "Vzz_axis": "along c (along its bonds to In and Rb)", "isotope": "79Br", "quadrupole_coupling_size_MHz": 30.2, "highest_NQR_line_MHz": 15.1}}}, "structure": {"cell": {"a": 6.769, "c": 13.536}, "sites": [["Rb", "2a", 0, 0, 0], ["Rb", "4d", 0, 0.5, 0.25], ["In", "2b", 0, 0, 0.5], ["Br", "4c", 0, 0.5, 0], ["Br", "4e", 0, 0, 0.2555]], "relaxed_in": "r²SCAN+rVV10", "starting_structure": "a calculated one from the Alexandria database"}, "ground_state": {"method": "r²SCAN+rVV10", "program": "dft", "energy_above_hull_meV_per_atom": 28, "magnetic_order": "none"}, "notes_on_the_results": {"notes": ["By Löwdin's projections, Br1's p orbital along the axis of Vzz holds 1.80 electrons, and the two across it 1.92 each on average; Br2's p orbital along the axis of Vzz holds 1.86 electrons, and the two across it 1.93 each on average. These counts move charge from anions to cations, so they compare only between sites with like neighbours, and to about 0.03 electron. In our tests an imbalance of under 0.2 electron followed the gradient poorly."]}, "run_times": {"this_property": ["r²SCAN+rVV10 single point with electric field gradients (8 atoms, 147 k-points): 14 s on 4 vCPUs (AMD EPYC).", "r²SCAN+rVV10 single point (8 atoms, 147 k-points): 13 s on 4 vCPUs (AMD EPYC).", "Together these used 1.8 vCPU-minutes."]}}